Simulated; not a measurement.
{"formula": "Cr2MnFe", "space_group": "Pmmm", "property": "magnetic moments under pressure", "method": {"name": "r²SCAN, from cells of slightly less and more volume with the shape and atoms relaxed, at 0 K", "program": "dft", "known_error": "In our tests of r²SCAN on three strongly magnetic metals, the net moment's fall with pressure was within 12% of the measured one in two of them, but three times too small in YFe₂, and in 29 crystals whose d ln m/d ln V was 1 or more, another meta-GGA found no magnetic order in half, and typically differed by a factor of two in the rest."}, "notes": ["r²SCAN can give V, Cr or Mn moments that are too large, or that the real metal lacks, and may then make it far too soft. In one test, on ten metals in which a third or more of the atoms were of those elements and had at least 1 μB, three bulk moduli were 24 to 43% below the measured ones, and the rest within 18%.", "The remaining notes are on the crystal's structure and ground state.", "r²SCAN puts the magnetic metals Cr, Fe and Co too low in energy beside many of their compounds, so one that has been made can seem unstable, most of all where that element is among its competing phases.", "r²SCAN can give a metal moments that are too large, or that the real one lacks, and can choose the wrong order.", "r²SCAN's large moments on Cr made several metals' volumes over 5% too large in our tests."], "caution": "Some of these results are doubtful; see the notes after them.", "structure": {"cell": {"a": 2.952, "b": 4.105, "c": 4.08}, "sites": [["Cr", "1a", 0, 0, 0], ["Cr", "1f", 0.5, 0.5, 0], ["Mn", "1d", 0.5, 0, 0.5], ["Fe", "1g", 0, 0.5, 0.5]], "relaxed_in": "r²SCAN", "starting_structure": "a calculated one from the Alexandria database"}, "values": {"log_moment_slope_with_log_volume": 1.59, "hydrostatic_bulk_modulus_GPa": 112}, "ground_state": {"method": "r²SCAN", "program": "dft", "energy_above_hull_meV_per_atom": 152, "magnetic_order": "ferrimagnetic"}, "notes_on_the_results": {"notes": ["With 2% less and more volume (steps of 0.02 in ln V), and the shape and atoms relaxed, in the same magnetic order, the pressure changes by +2.30 and −2.18 GPa, which is a bulk modulus of 112 GPa. Each 1% of volume changes a by 0.31%, b by 0.37% and c by 0.32%.", "The integral of the spin density's size, which is 2.42 μB per atom, changes by −3.31% when squeezed and by +3.06% when stretched, so d ln m/d ln V is 1.59. The net moment changes by −0.012 and +0.008 μB per formula unit.", "Its elastic constants didn't settle whether the structure is mechanically stable, and these results are for it with its symmetry kept."]}, "run_times": {"this_property": ["r²SCAN relaxation in a fixed cell, 6 runs (4 atoms, 4,224 k-points, spin-polarised, 1 step): 23 to 81 s each on 16 vCPUs (Intel Xeon), summing to 3.6 min."]}}